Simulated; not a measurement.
{"material": "amorphous Ba₂Ta₂O₇ on Si", "family": "amorphous insulators on silicon, germanium and other cubic channels", "design": {"channel": "Si", "host": "Ta", "guest": "Ba", "share": 0.5, "nitrogen": 0}, "what": "one periodic stack of amorphous Ba₂Ta₂O₇ and Si(001), with two interfaces", "formula": "Ba18Ta18O79Si88", "method": "A stack is periodic, with two abrupt interfaces on Si(001), and has no native oxide, interlayer, hydrogen or fixed charge. The insulator has just enough extra anions to take the electrons of the faces' cut bonds. The insulator was melted and quenched between the faces by the learned potential PET-MAD, with every mass set to 25 u, under restraints that keep the channel whole, its back bonds free of anions, the anions apart and the film unpolarised. Then r²SCAN relaxed it for up to about eight steps at one k-point, with the channel's inner planes held, and lined up the two sides by the potentials at their atoms. The insulator's edges are medians over 6 cells of the glass alone, which PET-MAD quenched and r²SCAN relaxed. They are from PBE0 with 1/ε∞ of exact exchange, in one snapshot of PET-MAD's zero-point and 300 K vibrations. The channel's edges are HSE06's at r²SCAN's lattice, with the valence edge raised as spin–orbit coupling raises r²SCAN's. The code is our DFT code, but for the channel's lattice and spin–orbit shift and the glass's ε∞, which are VASP's.", "check_against_measurements": {"summary": "This method failed its check, against internal photoemission from one group on 12 channels and photoemission from seven groups on silicon. Between channels, a change in the insulator's conduction edge over the channel's valence edge was 0.68 eV off (root mean square), where 0.5 was allowed and predicting no change gives 0.70. A change of insulator was 0.69 eV off for electrons, against 0.64, and 0.87 for holes, against 0.92. Without silica, both were about twice as far off as predicting no change. Against internal photoemission, the conduction edges of insulators other than silica lay 0.5 eV too low on silicon, on average, and 0.5 eV too high on germanium. Barriers for holes were 0.7 eV too high on average, and Al₂O₃'s and HfO₂'s on silicon 0.9 to 2.3 eV too high. Nine of the alloy channels weren't compared, SiGe among them. The channel's gap, which the barrier for electrons subtracts, is unchecked, as are the density, the permittivity and the bonds.", "properties": {}}, "caveats": ["The potential feels no long-range field, and it sets where the ions near the interface end up, and so the interface's dipole. Melting eight pairs again in r²SCAN moved their mean barriers by up to 0.7 eV, and the standard errors leave that out.", "A stack has a gap if r²SCAN gives it over 0.3 eV at its one k-point. The others are averaged in, and the mean is unsound if they are the majority.", "By our own rule, a cell is partly crystallised if its cations' strongest Bragg peak is over half a perfect crystal's. Glassy ones have 0.15 to 0.4 of it, and some lie between.", "The hybrid's gaps of these glasses can miss those of real films by about 2 eV either way. Silica's is 9.9 eV against a measured 8.9 (Afanas'ev and Stesmans, 2000)."], "against_photoemission": "This very pair wasn't compared. In the check's Ta₂O₅ on Si, the barrier for holes is 0.53 eV above one group's measured value. This design may miss by another amount.", "this_stack": {"electron_barrier_ev": 0.957, "hole_barrier_ev": 4.142, "r2scan_gap_at_one_k_point_ev": 1.218}, "mean_of_all_stacks": {"electron_barrier_ev": 1.312, "hole_barrier_ev": 3.787, "percent_with_a_gap": 100.0}, "partly_crystallised": false, "strongest_bragg_peak_of_the_cations": 0.254, "mean_atom_of_the_channel_faces": {"bonds_to_insulator_anions": 2.0, "bonds_to_insulator_cations": 0.0, "bonds_along_the_face": 0.0, "share_with_under_four_bonds": 0.0}, "largest_force_left_ev_angstrom": 0.573, "quench_ps": 13.8, "structure_from_learned_potential": {"lattice_angstrom": [[10.88, 0.0, 0.0], [0.0, 10.88, 0.0], [0.0, 0.0, 33.676]], "sites_fractional": [["Si", 0.9827, 0.9862, 0.4025], ["Si", 0.2797, 0.2665, 0.4042], ["Si", 0.9781, 0.4988, 0.4132], ["Si", 0.2693, 0.7676, 0.4024], ["Si", 0.4866, 0.9642, 0.4079], ["Si", 0.7737, 0.2808, 0.4078], ["Si", 0.4922, 0.4763, 0.4102], ["Si", 0.7719, 0.7827, 0.4041], ["Si", 0.1254, 0.3832, 0.3703], ["Si", 0.3868, 0.1216, 0.3658], ["Si", 0.1274, 0.8776, 0.3629], ["Si", 0.3853, 0.6224, 0.3671], ["Si", 0.6309, 0.3796, 0.3652], ["Si", 0.8756, 0.1346, 0.3653], ["Si", 0.6286, 0.8776, 0.3627], ["Si", 0.8776, 0.631, 0.3661], ["Si", 0.0056, 0.2557, 0.3254], ["Si", 0.2539, 0.0042, 0.3238], ["Si", 0.0027, 0.7498, 0.3235], ["Si", 0.2513, 0.5026, 0.3261], ["Si", 0.5065, 0.2509, 0.3243], ["Si", 0.7512, 0.008, 0.3236], ["Si", 0.5029, 0.7483, 0.3239], ["Si", 0.7529, 0.5053, 0.3243], ["Si", 0.125, 0.125, 0.2827], ["Si", 0.375, 0.375, 0.2827], ["Si", 0.125, 0.625, 0.2827], ["Si", 0.375, 0.875, 0.2827], ["Si", 0.625, 0.125, 0.2827], ["Si", 0.875, 0.375, 0.2827], ["Si", 0.625, 0.625, 0.2827], ["Si", 0.875, 0.875, 0.2827], ["Si", 0.0, 0.0, 0.2423], ["Si", 0.25, 0.25, 0.2423], ["Si", 0.0, 0.5, 0.2423], ["Si", 0.25, 0.75, 0.2423], ["Si", 0.5, 0.0, 0.2423], ["Si", 0.75, 0.25, 0.2423], ["Si", 0.5, 0.5, 0.2423], ["Si", 0.75, 0.75, 0.2423], ["Si", 0.125, 0.375, 0.2019], ["Si", 0.375, 0.125, 0.2019], ["Si", 0.125, 0.875, 0.2019], ["Si", 0.375, 0.625, 0.2019], ["Si", 0.625, 0.375, 0.2019], ["Si", 0.875, 0.125, 0.2019], ["Si", 0.625, 0.875, 0.2019], ["Si", 0.875, 0.625, 0.2019], ["Si", 0.0, 0.25, 0.1615], ["Si", 0.25, 0.0, 0.1615], ["Si", 0.0, 0.75, 0.1615], ["Si", 0.25, 0.5, 0.1615], ["Si", 0.5, 0.25, 0.1615], ["Si", 0.75, 0.0, 0.1615], ["Si", 0.5, 0.75, 0.1615], ["Si", 0.75, 0.5, 0.1615], ["Si", 0.125, 0.125, 0.1211], ["Si", 0.375, 0.375, 0.1211], ["Si", 0.125, 0.625, 0.1211], ["Si", 0.375, 0.875, 0.1211], ["Si", 0.625, 0.125, 0.1211], ["Si", 0.875, 0.375, 0.1211], ["Si", 0.625, 0.625, 0.1211], ["Si", 0.875, 0.875, 0.1211], ["Si", 0.9984, 0.997, 0.0805], ["Si", 0.252, 0.251, 0.0798], ["Si", 0.9964, 0.5043, 0.0802], ["Si", 0.2506, 0.7497, 0.0783], ["Si", 0.4953, 0.0014, 0.0802], ["Si", 0.7479, 0.2516, 0.0812], ["Si", 0.4951, 0.4996, 0.0789], ["Si", 0.7531, 0.7498, 0.0803], ["Si", 0.1229, 0.379, 0.0412], ["Si", 0.3736, 0.1259, 0.0372], ["Si", 0.1225, 0.8755, 0.038], ["Si", 0.3713, 0.6216, 0.035], ["Si", 0.6167, 0.3661, 0.0397], ["Si", 0.8671, 0.1205, 0.0419], ["Si", 0.6225, 0.8733, 0.0422], ["Si", 0.8773, 0.629, 0.0368], ["Si", 0.0067, 0.2374, 0.0055], ["Si", 0.2209, 0.0267, 0.9981], ["Si", 0.0254, 0.7355, 0.9928], ["Si", 0.2198, 0.5122, 0.9951], ["Si", 0.5192, 0.2238, 0.9944], ["Si", 0.7263, 0.0119, 0.0003], ["Si", 0.522, 0.7344, 0.999], ["Si", 0.7236, 0.5124, 0.0032], ["Ba", 0.7498, 0.5825, 0.4914], ["O", 0.6469, 0.8307, 0.7171], ["O", 0.9582, 0.7614, 0.6697], ["O", 0.868, 0.0247, 0.554], ["Ba", 0.9346, 0.1595, 0.82], ["O", 0.0272, 0.853, 0.5925], ["Ta", 0.5482, 0.7354, 0.7477], ["Ta", 0.5218, 0.4376, 0.7594], ["Ba", 0.2541, 0.922, 0.562], ["O", 0.3536, 0.0154, 0.4966], ["O", 0.2878, 0.2859, 0.8765], ["O", 0.6738, 0.5652, 0.5775], ["O", 0.1299, 0.1209, 0.5197], ["O", 0.4523, 0.8527, 0.7821], ["O", 0.8549, 0.3385, 0.7696], ["O", 0.1596, 0.2636, 0.8069], ["Ta", 0.9323, 0.1213, 0.6972], ["O", 0.9888, 0.7879, 0.9498], ["O", 0.5931, 0.3837, 0.805], ["O", 0.6023, 0.3221, 0.725], ["O", 0.655, 0.7289, 0.7964], ["O", 0.1398, 0.8796, 0.4903], ["O", 0.2499, 0.1963, 0.4461], ["O", 0.2489, 0.9791, 0.6411], ["O", 0.8668, 0.9547, 0.868], ["O", 0.7614, 0.9829, 0.7932], ["Ba", 0.9676, 0.7946, 0.7462], ["O", 0.8942, 0.7466, 0.8218], ["Ta", 0.2616, 0.1376, 0.8267], ["O", 0.236, 0.446, 0.9507], ["O", 0.9516, 0.0487, 0.7446], ["O", 0.3713, 0.7632, 0.8629], ["O", 0.7959, 0.4322, 0.686], ["Ta", 0.6364, 0.3153, 0.6672], ["Ta", 0.0763, 0.8526, 0.6455], ["O", 0.0431, 0.0522, 0.4415], ["Ba", 0.7107, 0.6643, 0.6523], ["O", 0.9039, 0.5394, 0.8961], ["Ta", 0.5512, 0.9284, 0.5071], ["O", 0.7714, 0.827, 0.5996], ["O", 0.4288, 0.1299, 0.8388], ["Ba", 0.5931, 0.0708, 0.7482], ["O", 0.0017, 0.0193, 0.6598], ["Ba", 0.4116, 0.615, 0.5738], ["O", 0.198, 0.6522, 0.5258], ["O", 0.5519, 0.4921, 0.4532], ["O", 0.7792, 0.3139, 0.8834], ["Ba", 0.4339, 0.9625, 0.9097], ["O", 0.9953, 0.5422, 0.7421], ["O", 0.518, 0.1934, 0.6625], ["Ba", 0.5099, 0.2625, 0.4859], ["Ba", 0.5293, 0.3257, 0.8803], ["Ba", 0.7925, 0.5194, 0.825], ["O", 0.5782, 0.5802, 0.8681], ["Ba", 0.9939, 0.0265, 0.9303], ["O", 0.1879, 0.7774, 0.7869], ["Ta", 0.2883, 0.876, 0.7558], ["O", 0.4896, 0.3868, 0.5587], ["O", 0.113, 0.1361, 0.9913], ["O", 0.1823, 0.531, 0.8652], ["O", 0.1756, 0.8742, 0.7104], ["O", 0.3663, 0.8755, 0.4181], ["Ba", 0.6466, 0.0333, 0.612], ["O", 0.9406, 0.2855, 0.9648], ["Ta", 0.1959, 0.0513, 0.4766], ["Ta", 0.0984, 0.7082, 0.4875], ["O", 0.4775, 0.8245, 0.635], ["Ta", 0.8753, 0.3908, 0.9201], ["O", 0.1647, 0.0366, 0.858], ["O", 0.9448, 0.741, 0.518], ["O", 0.5068, 0.7967, 0.9566], ["O", 0.2218, 0.7469, 0.6419], ["O", 0.4761, 0.2681, 0.952], ["Ta", 0.1849, 0.3981, 0.8984], ["O", 0.5667, 0.0635, 0.5386], ["O", 0.877, 0.3868, 0.4246], ["O", 0.7328, 0.3505, 0.5312], ["O", 0.7674, 0.1519, 0.6878], ["O", 0.0036, 0.5694, 0.4563], ["O", 0.6214, 0.1135, 0.9873], ["O", 0.2007, 0.7032, 0.4396], ["O", 0.6251, 0.8321, 0.8637], ["Ta", 0.7726, 0.8664, 0.8321], ["O", 0.5955, 0.5749, 0.7286], ["Ta", 0.6489, 0.3971, 0.5764], ["O", 0.7178, 0.2215, 0.4474], ["Ba", 0.123, 0.7709, 0.866], ["O", 0.3658, 0.3756, 0.7501], ["O", 0.5683, 0.4499, 0.6428], ["Ta", 0.8605, 0.859, 0.5547], ["O", 0.7851, 0.9534, 0.9613], ["O", 0.2654, 0.0389, 0.7772], ["O", 0.3846, 0.368, 0.4179], ["O", 0.7143, 0.2758, 0.6154], ["O", 0.4519, 0.5981, 0.7918], ["Ba", 0.7481, 0.7338, 0.9302], ["Ba", 0.8919, 0.1887, 0.5007], ["O", 0.0207, 0.2756, 0.7018], ["Ta", 0.9157, 0.4047, 0.7241], ["O", 0.3984, 0.9781, 0.7082], ["Ba", 0.2956, 0.1782, 0.6943], ["O", 0.4579, 0.8129, 0.534], ["O", 0.5515, 0.9867, 0.4515], ["O", 0.2451, 0.9779, 0.9541], ["O", 0.3846, 0.7453, 0.7181], ["O", 0.7101, 0.8588, 0.5196], ["O", 0.7649, 0.4641, 0.9589], ["O", 0.7013, 0.7303, 0.4411], ["Ba", 0.2095, 0.5041, 0.7873], ["O", 0.6264, 0.6235, 0.9911], ["Ta", 0.3476, 0.8563, 0.668], ["Ta", 0.5102, 0.7027, 0.8385], ["O", 0.882, 0.882, 0.4172], ["O", 0.0329, 0.3192, 0.8956], ["O", 0.1232, 0.6226, 0.9849]]}, "structure_after_r2scan": {"lattice_angstrom": [[10.88, 0.0, 0.0], [0.0, 10.88, 0.0], [0.0, 0.0, 33.676]], "sites_fractional": [["Si", 0.9808, 0.9802, 0.4023], ["Si", 0.2773, 0.2635, 0.404], ["Si", 0.9773, 0.4949, 0.4096], ["Si", 0.269, 0.7671, 0.4004], ["Si", 0.4842, 0.9638, 0.4054], ["Si", 0.774, 0.2773, 0.4064], ["Si", 0.4842, 0.4775, 0.4122], ["Si", 0.7693, 0.7774, 0.4036], ["Si", 0.1253, 0.3797, 0.3696], ["Si", 0.385, 0.1221, 0.3652], ["Si", 0.1257, 0.8764, 0.3623], ["Si", 0.3842, 0.6206, 0.3668], ["Si", 0.6269, 0.3809, 0.3671], ["Si", 0.8762, 0.131, 0.3652], ["Si", 0.628, 0.8755, 0.3622], ["Si", 0.8757, 0.6289, 0.3649], ["Si", 0.0043, 0.2536, 0.3249], ["Si", 0.2527, 0.0033, 0.3234], ["Si", 0.0013, 0.7487, 0.3229], ["Si", 0.2508, 0.501, 0.3256], ["Si", 0.5061, 0.2518, 0.3244], ["Si", 0.7505, 0.0062, 0.3233], ["Si", 0.5021, 0.7471, 0.3235], ["Si", 0.7501, 0.5028, 0.3242], ["Si", 0.125, 0.125, 0.2827], ["Si", 0.375, 0.375, 0.2827], ["Si", 0.125, 0.625, 0.2827], ["Si", 0.375, 0.875, 0.2827], ["Si", 0.625, 0.125, 0.2827], ["Si", 0.875, 0.375, 0.2827], ["Si", 0.625, 0.625, 0.2827], ["Si", 0.875, 0.875, 0.2827], ["Si", 0.0, 0.0, 0.2423], ["Si", 0.25, 0.25, 0.2423], ["Si", 0.0, 0.5, 0.2423], ["Si", 0.25, 0.75, 0.2423], ["Si", 0.5, 0.0, 0.2423], ["Si", 0.75, 0.25, 0.2423], ["Si", 0.5, 0.5, 0.2423], ["Si", 0.75, 0.75, 0.2423], ["Si", 0.125, 0.375, 0.2019], ["Si", 0.375, 0.125, 0.2019], ["Si", 0.125, 0.875, 0.2019], ["Si", 0.375, 0.625, 0.2019], ["Si", 0.625, 0.375, 0.2019], ["Si", 0.875, 0.125, 0.2019], ["Si", 0.625, 0.875, 0.2019], ["Si", 0.875, 0.625, 0.2019], ["Si", 0.0, 0.25, 0.1615], ["Si", 0.25, 0.0, 0.1615], ["Si", 0.0, 0.75, 0.1615], ["Si", 0.25, 0.5, 0.1615], ["Si", 0.5, 0.25, 0.1615], ["Si", 0.75, 0.0, 0.1615], ["Si", 0.5, 0.75, 0.1615], ["Si", 0.75, 0.5, 0.1615], ["Si", 0.125, 0.125, 0.1211], ["Si", 0.375, 0.375, 0.1211], ["Si", 0.125, 0.625, 0.1211], ["Si", 0.375, 0.875, 0.1211], ["Si", 0.625, 0.125, 0.1211], ["Si", 0.875, 0.375, 0.1211], ["Si", 0.625, 0.625, 0.1211], ["Si", 0.875, 0.875, 0.1211], ["Si", 0.9978, 0.9976, 0.0806], ["Si", 0.2517, 0.2506, 0.0797], ["Si", 0.9967, 0.504, 0.0802], ["Si", 0.2499, 0.7498, 0.0785], ["Si", 0.4955, 0.0012, 0.0803], ["Si", 0.7473, 0.2515, 0.0809], ["Si", 0.4951, 0.4991, 0.0789], ["Si", 0.753, 0.7495, 0.0804], ["Si", 0.1227, 0.3787, 0.041], ["Si", 0.3721, 0.1243, 0.0371], ["Si", 0.1209, 0.8752, 0.0382], ["Si", 0.3705, 0.6219, 0.0352], ["Si", 0.6147, 0.3648, 0.039], ["Si", 0.867, 0.1206, 0.0415], ["Si", 0.6223, 0.8725, 0.0424], ["Si", 0.8762, 0.6278, 0.0368], ["Si", 0.0069, 0.2377, 0.0053], ["Si", 0.2189, 0.025, 0.9982], ["Si", 0.0226, 0.7352, 0.9937], ["Si", 0.2185, 0.5146, 0.9962], ["Si", 0.5165, 0.2207, 0.9942], ["Si", 0.7255, 0.0108, 0.0004], ["Si", 0.5215, 0.7343, 0.9996], ["Si", 0.722, 0.5121, 0.0037], ["Ba", 0.7594, 0.5688, 0.4877], ["O", 0.6442, 0.8345, 0.7162], ["O", 0.9587, 0.7692, 0.6683], ["O", 0.8618, 0.0182, 0.5517], ["Ba", 0.9342, 0.1577, 0.82], ["O", 0.0281, 0.8558, 0.5911], ["Ta", 0.5444, 0.7395, 0.7464], ["Ta", 0.5158, 0.4415, 0.7575], ["Ba", 0.2651, 0.9043, 0.5615], ["O", 0.3569, 0.0089, 0.4951], ["O", 0.2838, 0.2924, 0.8758], ["O", 0.6556, 0.5545, 0.5691], ["O", 0.1318, 0.114, 0.5197], ["O", 0.4491, 0.8556, 0.7813], ["O", 0.8556, 0.341, 0.7686], ["O", 0.1581, 0.2668, 0.8063], ["Ta", 0.9367, 0.1257, 0.6974], ["O", 0.9849, 0.7881, 0.9504], ["O", 0.5866, 0.3841, 0.8028], ["O", 0.5958, 0.3263, 0.7226], ["O", 0.6517, 0.7309, 0.7948], ["O", 0.1436, 0.8715, 0.4909], ["O", 0.2473, 0.1902, 0.4457], ["O", 0.2497, 0.9938, 0.6404], ["O", 0.8656, 0.953, 0.8672], ["O", 0.7605, 0.9842, 0.7928], ["Ba", 0.9647, 0.7955, 0.7446], ["O", 0.8908, 0.7449, 0.8204], ["Ta", 0.2575, 0.1433, 0.829], ["O", 0.2394, 0.4499, 0.9514], ["O", 0.9555, 0.0509, 0.7444], ["O", 0.3693, 0.7659, 0.8621], ["O", 0.795, 0.4338, 0.6852], ["Ta", 0.6441, 0.31, 0.6657], ["Ta", 0.0752, 0.8612, 0.6442], ["O", 0.0433, 0.0419, 0.442], ["Ba", 0.6821, 0.6613, 0.6465], ["O", 0.8935, 0.5405, 0.8955], ["Ta", 0.5539, 0.9173, 0.5032], ["O", 0.7714, 0.8161, 0.5969], ["O", 0.4246, 0.1302, 0.8412], ["Ba", 0.5911, 0.074, 0.7476], ["O", 0.0011, 0.027, 0.6582], ["Ba", 0.416, 0.572, 0.5299], ["O", 0.1888, 0.6322, 0.5214], ["O", 0.5301, 0.4998, 0.4576], ["O", 0.7774, 0.3117, 0.8827], ["Ba", 0.4427, 0.9773, 0.9158], ["O", 0.996, 0.5453, 0.7407], ["O", 0.5266, 0.187, 0.661], ["Ba", 0.5109, 0.2337, 0.4817], ["Ba", 0.5267, 0.328, 0.881], ["Ba", 0.7866, 0.5177, 0.8253], ["O", 0.5719, 0.5794, 0.8658], ["Ba", 0.9887, 0.0256, 0.932], ["O", 0.1843, 0.7806, 0.7861], ["Ta", 0.2831, 0.8833, 0.7558], ["O", 0.4946, 0.3525, 0.5531], ["O", 0.1128, 0.1365, 0.9905], ["O", 0.1802, 0.5373, 0.8657], ["O", 0.1723, 0.8836, 0.7105], ["O", 0.3657, 0.8742, 0.417], ["Ba", 0.6537, 0.0301, 0.6091], ["O", 0.9409, 0.2855, 0.9641], ["Ta", 0.1968, 0.044, 0.4765], ["Ta", 0.0946, 0.7027, 0.4841], ["O", 0.4822, 0.8536, 0.6357], ["Ta", 0.8714, 0.3907, 0.92], ["O", 0.1523, 0.0465, 0.8588], ["O", 0.9438, 0.7347, 0.5159], ["O", 0.5073, 0.7972, 0.9568], ["O", 0.224, 0.7621, 0.642], ["O", 0.4731, 0.254, 0.9502], ["Ta", 0.1843, 0.4053, 0.8993], ["O", 0.5676, 0.0479, 0.5364], ["O", 0.8753, 0.3861, 0.4229], ["O", 0.7437, 0.342, 0.5313], ["O", 0.7717, 0.1591, 0.6891], ["O", 0.0026, 0.5671, 0.4528], ["O", 0.6194, 0.1107, 0.9872], ["O", 0.2034, 0.7007, 0.4382], ["O", 0.6243, 0.8312, 0.8628], ["Ta", 0.7714, 0.8656, 0.8312], ["O", 0.5857, 0.5789, 0.7256], ["Ta", 0.6472, 0.3852, 0.5741], ["O", 0.7217, 0.2192, 0.447], ["Ba", 0.1268, 0.7774, 0.8682], ["O", 0.3598, 0.3817, 0.7477], ["O", 0.5734, 0.4385, 0.6384], ["Ta", 0.8589, 0.8523, 0.5521], ["O", 0.7803, 0.9541, 0.9602], ["O", 0.2605, 0.04, 0.7804], ["O", 0.3792, 0.3663, 0.4193], ["O", 0.7227, 0.2696, 0.614], ["O", 0.4489, 0.6009, 0.7901], ["Ba", 0.7481, 0.7347, 0.9312], ["Ba", 0.8977, 0.1825, 0.4988], ["O", 0.0243, 0.2808, 0.7011], ["Ta", 0.9161, 0.4077, 0.7231], ["O", 0.3904, 0.9928, 0.7097], ["Ba", 0.3009, 0.1956, 0.6893], ["O", 0.4561, 0.7994, 0.5268], ["O", 0.5534, 0.9853, 0.449], ["O", 0.2428, 0.9762, 0.9537], ["O", 0.383, 0.7564, 0.7164], ["O", 0.7119, 0.8478, 0.5169], ["O", 0.7617, 0.4619, 0.959], ["O", 0.6981, 0.7241, 0.4408], ["Ba", 0.2059, 0.5087, 0.7878], ["O", 0.6254, 0.6229, 0.9907], ["Ta", 0.3477, 0.8729, 0.6676], ["Ta", 0.507, 0.7067, 0.8376], ["O", 0.8803, 0.876, 0.4173], ["O", 0.0317, 0.3298, 0.8952], ["O", 0.1214, 0.6235, 0.9846]]}, "definitions": "The barrier for holes is the channel's valence edge less the insulator's, and that for electrons is the insulator's conduction edge less the channel's. By our own rule, the glass's valence edge passes over one filled level for every 20 anions, which in oxides usually puts it 0.2 to 0.7 eV under the highest, and with nitrogen can put it further. Its conduction edge passes over up to as many empty levels that are spread over fewer than ten atoms.", "run_times": ["r²SCAN and HSE06 on the channel's crystal in our DFT code (8 atoms): 26 s on 16 vCPUs (Intel Xeon).", "melt, quench and vibrations of the glass with PET-MAD, 6 runs (99 atoms): 1,516 to 2,154 s each on 4 vCPUs (AMD EPYC).", "r²SCAN relaxation of the glass in our DFT code, 6 runs (99 atoms): 281 to 821 s each on 16 vCPUs (AMD EPYC, Intel Xeon).", "levels of the glass in our DFT code, once with HSE06 and twice with dielectric-dependent PBE0, 6 runs (99 atoms): 267 to 786 s each on 16 vCPUs (AMD EPYC, Intel Xeon).", "melt and quench of the insulator on the channel with PET-MAD, 10 runs (203 atoms): 536 to 1,494 s each on 16 vCPUs (AMD EPYC, Intel Xeon).", "r²SCAN relaxation of the stack in our DFT code, 10 runs (203 atoms): 139 to 433 s each on 16 vCPUs (AMD EPYC, Intel Xeon)."]}